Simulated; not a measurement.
{"formula": "Hf2ZnSb3", "space_group": "P-4m2", "property": "relaxed structure and formation energy", "method": {"name": "r²SCAN", "program": "dft", "known_error": "On compounds other than oxides and halides in our tests, it missed measured formation enthalpies by 0.06 eV per atom and volumes by 1.6% on average. Its competing phases and elements may have used one too. Put on one zero, their energies agreed within 0.13 meV per atom in nine of ten, but about one magnetic run in fifty ended in another state."}, "notes": ["A learned potential took the relaxation's first steps, and DFT finished it. No distortion of lower symmetry was looked for, except any that an order of spins or orbitals brings, so the crystal may be unstable against one.", "The values with spin–orbit coupling rest on a further run, with no atom moved. All the others leave it out.", "The hull is built from a list of measured and predicted phases of these elements, in the same method. Most of those were relaxed by a learned potential and then loosely by DFT, which in a few left the potential's cell as it was.", "In our tests the cohesive energies of 22 transition metals missed by 0.4 eV per atom on average, and a compound carries its elements' errors in proportion.", "The states at the Fermi level are averaged over about 0.1 eV.", "A label such as Sb1 counts that element's sites, in the structure's order.", "The formation energy is relative to hcp Hf, hcp Zn and rhombohedral Sb.", "Our list of phases has no other structure of this formula, so none was compared."], "structure": {"cell": {"a": 3.93, "c": 8.585}, "sites": [["Hf", "2g", 0, 0.5, 0.2653], ["Zn", "1a", 0, 0, 0], ["Sb", "1b", 0.5, 0.5, 0], ["Sb", "2g", 0, 0.5, 0.6244]], "relaxed_in": "r²SCAN", "before_relaxation": {"source": "a calculated one, made by putting other elements into a structure from the Materials Project or the Crystallography Open Database and relaxing it with the learned potential PET-OMat", "space_group": "P-4m2", "cell": {"a": 3.947, "c": 8.569}, "sites": [["Hf", "2g", 0, 0.5, 0.2647], ["Zn", "1a", 0, 0, 0], ["Sb", "1b", 0.5, 0.5, 0], ["Sb", "2g", 0, 0.5, 0.6224]]}}, "values": {"formation_energy_eV_per_atom": -0.453, "energy_above_hull_meV_per_atom": 0, "cohesive_energy_eV_per_atom": 4.09, "band_gap_eV": 0.0, "states_at_fermi_level_per_eV_per_atom": 0.45, "unenhanced_sommerfeld_coefficient_mJ_per_K2_per_mol_of_atoms": 1.06, "density_g_per_cm3": 9.86, "volume_Å3_per_atom": 22.1, "magnetic_order": "none", "formation_energy_with_spin_orbit_eV_per_atom": -0.454, "band_gap_with_spin_orbit_eV": 0.0, "states_at_fermi_level_with_spin_orbit_per_eV_per_atom": 0.47, "dimensions_of_bonding": 3, "is_polar": false, "nearest_neighbours_Å": {"Zn–Sb": 2.78, "Hf–Sb": 2.94}, "neighbours": {"Hf": "7 Sb (4 at 2.94, 2 at 3.01 and 1 at 3.08 Å) and 2 Zn at 3.01 Å", "Zn": "4 Sb at 2.78 Å and 4 Hf at 3.01 Å", "Sb1": "4 Zn at 2.78 Å and 4 Hf at 3.01 Å", "Sb2": "5 Hf (4 at 2.94 and 1 at 3.08 Å) and 4 Sb at 3.50 Å"}, "shortest_distances_of_other_pairs_Å": {"Hf–Hf": 3.93, "Zn–Zn": 3.93}, "lowest_mixture_of_other_formulas": [{"formula": "Hf5Sb9", "space_group": "P4/n", "share_of_atoms": 0.658, "formation_energy_eV_per_atom": -0.498, "structure_is_from": "the Materials Project"}, {"formula": "Hf5Zn39", "space_group": "C2/m", "share_of_atoms": 0.188, "formation_energy_eV_per_atom": -0.155, "structure_is_by_analogy": true}, {"formula": "HfSb", "space_group": "Cmcm", "share_of_atoms": 0.154, "formation_energy_eV_per_atom": -0.624, "structure_is_from": "the Materials Project"}], "energy_above_that_mixture_meV_per_atom": 0}, "notes_on_the_results": {"notes": ["No lower state came from starting with parallel or opposed spins."]}, "run_times": {"relaxation_and_ground_state": ["r²SCAN single point, 10 runs: from 12 s (6 atoms, 64 k-points, spin-polarised) to 27 s (12 atoms, 128 k-points, spin-polarised, light settings) on 4 vCPUs (AMD EPYC), summing to 3.2 min.", "r²SCAN single point (12 atoms, 128 k-points, spin-polarised, light settings): 16 s on 16 vCPUs (AMD EPYC).", "r²SCAN relaxation (6 atoms, 294 k-points, 5 steps): 21 s on 4 vCPUs (AMD EPYC).", "r²SCAN relaxation (6 atoms, 648 k-points, 5 steps): 12 s on 16 vCPUs (AMD EPYC).", "r²SCAN single point with band energies (6 atoms, 384 k-points, bands at 164 k-points): 31 s on 4 vCPUs (AMD EPYC).", "r²SCAN single point with density of states (6 atoms, 128 k-points, 1,024-point k-mesh for the density of states): 19 s on 4 vCPUs (AMD EPYC).", "r²SCAN+SOC single point with density of states (6 atoms, 128 k-points, 1,024-point k-mesh for the density of states): 21 s on 16 vCPUs (AMD EPYC).", "Together these used 31 vCPU-minutes."]}}